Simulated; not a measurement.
{"formula": "YZrS3", "space_group": "Pnma", "property": "magnetic moments under pressure", "method": {"name": "r²SCAN, from cells of slightly less and more volume with the shape and atoms relaxed, at 0 K", "program": "dft", "known_error": "In our tests of r²SCAN on three strongly magnetic metals, the net moment's fall with pressure was within 12% of the measured one in two of them, but three times too small in YFe₂, and in 29 crystals whose d ln m/d ln V was 1 or more, another meta-GGA found no magnetic order in half, and typically differed by a factor of two in the rest."}, "notes": ["The remaining notes are on the crystal's structure and ground state.", "r²SCAN can give a metal moments that are too large, or that the real one lacks, and can choose the wrong order."], "values": {"log_moment_slope_with_log_volume": 1.44, "hydrostatic_bulk_modulus_GPa": 92.2}, "structure": {"cell": {"a": 7.034, "b": 3.725, "c": 15.3}, "sites": [["Y", "4c", 0.1211, 0.25, 0.1941], ["Zr", "4c", 0.2611, 0.25, 0.9546], ["S", "4c", 0.1703, 0.25, 0.7845], ["S", "4c", 0.3821, 0.25, 0.5622], ["S", "4c", 0.5031, 0.25, 0.0969]], "relaxed_in": "r²SCAN", "starting_structure": "a calculated one from the Alexandria database"}, "ground_state": {"method": "r²SCAN", "program": "dft", "energy_above_hull_meV_per_atom": 57, "magnetic_order": "antiferromagnetic"}, "notes_on_the_results": {"notes": ["With 2% less and more volume (steps of 0.02 in ln V), and the shape and atoms relaxed, in the same magnetic order, the pressure changes by +1.94 and −1.75 GPa, which is a bulk modulus of 92.2 GPa. Each 1% of volume changes a by 0.18%, b by 0.22% and c by 0.60%.", "The integral of the spin density's size, which is 0.17 μB per atom, changes by −3.25% when squeezed and by +2.51% when stretched, so d ln m/d ln V is 1.44."]}, "run_times": {"this_property": ["r²SCAN relaxation in a fixed cell, 8 runs (40 atoms, 126 k-points, spin-polarised): from 1.7 min to 6.0 min (both of those: 5 steps) on 16 vCPUs, summing to 27 min."]}}